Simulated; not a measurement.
{"formula": "BaSiO3", "space_group": "R-3m", "property": "point defect", "of": {"defect": "K on Ba's site", "site": ["Ba", "6c", 0, 0, 0.2135]}, "method": {"name": "HSE06 supercell at one k-point, with the atoms held where r²SCAN left them after a search in PBEsol, and corrected for its size", "program": "VASP 6.6.1, with our DFT code for the band gap and the permittivities, and pydefect 0.10.1 for the correction", "known_error": "Only two deep acceptors' levels were checked, which were 0.06 and 0.13 eV deeper than measured; it binds localised holes less deeply than our study in r²SCAN, by up to 2 eV in the widest gaps."}, "notes": ["Charges from +1 to −1 were calculated, in a supercell of 90 atoms whose images lie 10.8 Å apart. There, at one mean-value k-point, away from Γ, VASP relaxed nine defect structures with PBEsol, and then, with r²SCAN, the best at each charge that the defect held. A relaxation stops, often at its first step in the second functional, once it is predicted to gain under 4 meV more in the first or 8 meV in the second, and that gain is counted. One that runs out of steps may have up to 50 meV left. The size correction (after Kumagai and Oba) uses a static permittivity of 17 to 27 by axis. Of two sites it is on the one that is lowest at a charge of −1, by 0.02 eV in PBEsol. Its other charges were started only there, and on another site its levels may differ.", "Only the nearest neighbours are listed, so longer bonds may be left out.", "The remaining notes are on the crystal's structure and ground state.", "A real form can lie above another if it is made at high pressure or temperature. DFT can also misrank two forms, as r²SCAN puts rutile above anatase, and hcp Co above bcc.", "The gap in r²SCAN is typically 20 to 30% too narrow, by our tests."], "caution": "Some of these results are doubtful; see the notes after them.", "values": {"host_band_gap_eV": 5.31, "stable_charges": [0, -1], "further_charges_may_be_stable": true, "transition_levels": [{"charges": "0/-1", "above_valence_band_eV": null, "below_conduction_band_eV": null}]}, "structure": {"cell": {"a": 5.552, "c": 19.967}, "sites": [["Ba", "3a", 0, 0, 0], ["Ba", "6c", 0, 0, 0.2135], ["Si", "3b", 0, 0, 0.5], ["Si", "6c", 0, 0, 0.3806], ["O", "9e", 0.5, 0, 0], ["O", "18h", 0.1413, 0.8587, 0.5583]], "relaxed_in": "r²SCAN", "starting_structure": "a calculated one from the Materials Project"}, "ground_state": {"method": "r²SCAN", "program": "our DFT code", "energy_above_hull_meV_per_atom": 256, "magnetic_order": "none"}, "notes_on_the_results": {"notes": ["VASP then ran HSE06 on two of the defect's structures and on the perfect cell, with the atoms held. Those are the states that were stable in r²SCAN or might become so, and the hybrid hasn't tested any other charge. The valence-band top is the perfect cell's highest level, moved by r²SCAN's step from its k-point to the true top, and the gap of 5.3 eV is HSE06's by our DFT code.", "As the Fermi level rises through the gap, the defect's charge goes from 0 to −1. (0/−1) isn't settled: at a charge of 0, the study in r²SCAN, with self-interaction taken out, traps its hole, and the hybrid binds it less than that study does, and by under 0.6 eV if at all, on a structure from that study. It isn't known whether the defect can turn positive.", "Counting from the valence-band top, the study from r²SCAN's energies, in the same gap, has (0/−1) at 0.91 eV. That study's energy at a charge of 0 isn't plain r²SCAN's, whose self-interaction tends to spread a carrier. The trapped hole's energy is taken from its orbital, as calculated in the same structure without that carrier.", "At a charge of −1, it has 12 O at 2.80 to 2.90 Å and 4 Si at 3.32 Å, where Ba had 12 O at 2.80 to 2.88 Å and 4 Si at 3.34 Å.", "With self-interaction taken out, the study in r²SCAN traps a hole 0.91 eV from the valence-band top, at a charge of 0. Methods can differ by half an eV or more on such a carrier, even on one structure.", "These further numbers aren't settled. A state at a charge of 0 isn't counted, since a carrier is bound less than in r²SCAN with its self-interaction taken out. If it is counted, then by HSE06's own states, at 0 and −1, (0/−1) lies 0.37 eV above the valence-band top.", "No starting structure put a second hole into the first one's distortion, so a state with two may lie lower than any here, which would deepen its level or add one.", "HSE06 often makes so wide a gap too narrow, by a few tenths of an eV or, in the widest, by over 2 eV, so levels may lie further from one edge or both than is given, and one just inside the true gap may be missed.", "The remaining notes are on the crystal's structure and ground state.", "The crystal lies 256 meV per atom above another structure of this formula, one from the Materials Project in space group C2/c."]}, "run_times": {"this_property": ["Our DFT code, r²SCAN single point (15 atoms, 4×4×4 k-mesh): 9 s on 4 vCPUs (AMD EPYC).", "Our DFT code, HSE06 single point with band energies (15 atoms, 36 k-points, bands at 1 k-point): 25 s on 16 vCPUs (AMD EPYC).", "Our DFT code, r²SCAN single point with band energies (15 atoms, 128 k-points, bands at 4 k-points): 8 s on 4 vCPUs (AMD EPYC).", "Our DFT code, r²SCAN DFPT Γ-point phonons, permittivity and Born charges with their ground state (15 atoms, 4×4×4 k-mesh, further k-points of its own for the field's response): 27 s on 16 vCPUs (AMD EPYC).", "pydefect, finite-size charge corrections, 14 runs: 2 to 4 s each on 4 vCPUs, summing to 39 s.", "Its runs, timed or not, include those on the perfect crystal, and the semilocal search for the defect's structures."]}}